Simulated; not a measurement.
{"formula": "CrCoNi2", "space_group": "I-4m2", "property": "relaxed structure and formation energy", "method": {"name": "r²SCAN", "program": "dft", "known_error": "On magnetic metals in our tests, it missed measured formation enthalpies by 0.08 eV per atom and volumes by 2% on average. Its competing phases and elements may have used any of our builds. Put on one zero, their energies agreed within 0.13 meV per atom in nine of ten, but about one magnetic run in fifty ended in another state."}, "notes": ["A learned potential took the relaxation's first steps, and DFT finished it. No distortion of lower symmetry was looked for, except any that an order of spins or orbitals brings, so the crystal may be unstable against one.", "The hull is built from a list of measured and predicted phases of these elements, in the same method. Most of those were relaxed by a learned potential and then loosely by DFT, which in a few left the potential's cell as it was.", "In our tests the cohesive energies of 22 transition metals missed by 0.4 eV per atom on average, and a compound carries its elements' errors in proportion.", "The states at the Fermi level are averaged over about 0.1 eV.", "A label such as Ni1 counts that element's sites, in the structure's order.", "The formation energy is relative to antiferromagnetic bcc Cr, ferromagnetic fcc Co (lower in r²SCAN than its usual form) and ferromagnetic fcc Ni.", "Our list of phases has no other structure of this formula, so none was compared.", "r²SCAN puts the magnetic metals Cr, Fe and Co too low in energy beside many of their compounds, so one that has been made can seem unstable, most of all where that element is among its competing phases. In our tests, the formation energies of CoSb, Co₂P, Zr₂Co, HfCo₂, FeGe, FeSi and Cr₃Si lay about 0.1 to 0.2 eV per atom above measured ones, but those of Pt's alloys with Cr or Fe (CrPt₃, FePt, FePt₃ and Fe₃Pt) lay about as far below.", "r²SCAN can give a metal moments that are too large, or that the real one lacks, and can choose the wrong order."], "structure": {"cell": {"a": 3.505, "c": 7.169}, "sites": [["Cr", "2a", 0, 0, 0], ["Co", "2c", 0, 0.5, 0.25], ["Ni", "2b", 0, 0, 0.5], ["Ni", "2d", 0, 0.5, 0.75]], "relaxed_in": "r²SCAN", "before_relaxation": {"source": "a calculated one from the Alexandria database", "space_group": "I-4m2", "cell": {"a": 3.521, "c": 7.092}, "sites": [["Cr", "2a", 0, 0, 0], ["Co", "2c", 0, 0.5, 0.25], ["Ni", "2b", 0, 0, 0.5], ["Ni", "2d", 0, 0.5, 0.75]]}}, "values": {"formation_energy_eV_per_atom": 0.097, "energy_above_hull_meV_per_atom": 110, "cohesive_energy_eV_per_atom": 4.28, "band_gap_eV": 0.0, "states_at_fermi_level_per_eV_per_atom": 0.97, "unenhanced_sommerfeld_coefficient_mJ_per_K2_per_mol_of_atoms": 2.29, "density_g_per_cm3": 8.61, "volume_Å3_per_atom": 11.01, "magnetic_order": "ferrimagnetic", "kind_of_order_is_decided_in_this_method": true, "net_moment_μB_per_formula_unit": 0.6, "dimensions_of_bonding": 3, "is_polar": false, "nearest_neighbours_Å": {"Co–Ni": 2.48, "Cr–Ni": 2.48}, "neighbours": {"Cr": "8 Ni (4 at 2.48 and 4 at 2.51 Å) and 4 Co at 2.51 Å [cuboctahedron]", "Co": "8 Ni (4 at 2.48 and 4 at 2.51 Å) and 4 Cr at 2.51 Å [cuboctahedron]", "Ni1": "4 Cr at 2.48 Å, 4 Co at 2.51 Å and 4 Ni at 2.51 Å [cuboctahedron]", "Ni2": "4 Co at 2.48 Å, 4 Cr at 2.51 Å and 4 Ni at 2.51 Å [cuboctahedron]"}, "shortest_distances_of_other_pairs_Å": {"Cr–Cr": 3.5, "Co–Co": 3.5}, "lowest_mixture_of_other_formulas": [{"formula": "CoNi", "space_group": "Pmma", "share_of_atoms": 0.429, "formation_energy_eV_per_atom": -0.024, "structure_is_from": "our own calculations"}, {"formula": "CoNi8", "space_group": "I4/mmm", "share_of_atoms": 0.321, "formation_energy_eV_per_atom": -0.007, "structure_is_from": "Alexandria"}, {"formula": "Cr", "share_of_atoms": 0.25}], "energy_above_that_mixture_meV_per_atom": 110}, "run_times": {"relaxation_and_ground_state": ["The learned potential PET-OMat, first guess at the structure, which DFT may not use (4 atoms): 7 s on 4 vCPUs (AMD EPYC).", "r²SCAN single point, 21 runs: from 5 s (4 atoms, 800 k-points, light settings) to 40 s (8 atoms, 432 k-points, spin-polarised, light settings) on 4 vCPUs (AMD EPYC), summing to 5.5 min.", "r²SCAN single point, 9 runs (spin-polarised, light settings): from 9 s (8 atoms, 500 k-points) to 19 s (16 atoms, 200 k-points) on 16 vCPUs, summing to 2.1 min.", "r²SCAN relaxation, 3 runs (4 atoms, 864 k-points, spin-polarised): from 19 s (7 steps) to 32 s (8 steps) on 4 vCPUs (AMD EPYC), summing to 73 s.", "r²SCAN relaxation, 5 runs (spin-polarised): from 23 s (8 atoms, 432 k-points, 7 steps) to 38 s (4 atoms, 4,800 k-points, 7 steps) on 16 vCPUs (AMD EPYC), summing to 2.6 min.", "r²SCAN single point with band energies (4 atoms, 4,800 k-points, bands at 399 k-points, spin-polarised): 22 s on 16 vCPUs (AMD EPYC).", "Together these used 1.8 vCPU-hours."]}}